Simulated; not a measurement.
{"formula": "Ru", "space_group": "P6_3/mmc", "property": "relaxed structure and ground state", "method": {"name": "r²SCAN0", "program": "dft", "in_general": "The crystal is relaxed with density functional theory in a plane-wave PAW code, using r²SCAN0, a hybrid of r²SCAN with a quarter of exact exchange, with spin. DFT starts from a learned potential's guess (PET-MAD or PET-OMat) where that lies near the starting structure, and from the starting structure too where the guess goes far. A few collinear magnetic orders are tried wherever a moment survives, and the relaxation keeps the starting symmetry unless such an order lowers it. All this is at 0 K, for perfectly ordered crystals, without zero-point energy, spin–orbit coupling, a Hubbard U or long-range dispersion forces. Here r²SCAN relaxes each crystal first and searches its magnetic orders. r²SCAN0 then relaxes it again on a coarser k-mesh, and its energy is corrected to the usual mesh by the change that r²SCAN shows between the two. In HSE06, where we tested it, that leaves an error of about 2 meV per atom in an insulator, and up to 20 in a metal. Where both functionals give a crystal no moments and a gap of over 0.15 eV, and r²SCAN shows that the coarser mesh displaces its structure, that is corrected in the same way."}, "notes": ["r²SCAN0 began from r²SCAN's result, and ran on a coarser k-mesh. Its energy is corrected to the usual mesh by the change that r²SCAN shows between the two, which in a metal leaves it uncertain by 5 to 20 meV per atom."], "structure": {"cell": {"a": 2.676, "c": 4.21}, "sites": [["Ru", "2c", "1/3", "2/3", 0.25]], "relaxed_in": "r²SCAN0", "starting_structure": "a measured one from the Crystallography Open Database", "before_relaxation": {"space_group": "P6_3/mmc", "cell": {"a": 2.706, "c": 4.282}, "sites": [["Ru", "2c", "1/3", "2/3", 0.25]]}}, "values": {"volume_Å3_per_atom": 13.05, "density_g_per_cm3": 12.86, "formation_energy_eV_per_atom": 0.0, "band_gap_eV": 0.0, "magnetic_order": "none"}, "measured": ["Measured at an unlisted temperature: a = 2.706 Å and c = 4.282 Å (Zapiski Vserossijskogo Mineralogicheskogo Obshchestva 127, 41, 1998; COD 9017842). The relaxed volume is 3.9% smaller."], "notes_on_the_results": {"notes": ["Relaxed Ru: space group P6_3/mmc, 2 atoms in the primitive cell, 13.05 Å³ per atom, 12.86 g/cm³", "Neighbours: Ru has 12 Ru (6 at 2.61 and 6 at 2.68 Å) [anticuboctahedron].", "Formation energy: 0.000 eV per atom, from hcp Ru (space group P6_3/mmc).", "Magnetism: no moments. No lower state with moments came from a search in r²SCAN, or from a start with high spins in r²SCAN0.", "r²SCAN had relaxed the crystal to 13.49 Å³ per atom.", "Band gap (r²SCAN0): none, so it is a metal."]}, "run_times": {"this_calculation": ["r²SCAN single point, 5 runs (2 atoms): from 4 s (486 k-points, spin-polarised) to 10 s (10,000 k-points) on 4 vCPUs (Intel Xeon), summing to 31 s.", "r²SCAN relaxation, 2 runs (2 atoms): 10 s (3,888 k-points, 5 steps) and 12 s (9,216 k-points, 4 steps) on 4 vCPUs (Intel Xeon).", "r²SCAN0 single point, 3 runs (2 atoms, 2,025 k-points): from 37 s to 1.7 min (spin-polarised) on 16 vCPUs (AMD EPYC), summing to 3.7 min.", "r²SCAN0 relaxation (2 atoms, 2,025 k-points, 5 steps): 2.7 min on 16 vCPUs (Intel Xeon).", "Together these used 1.8 vCPU-hours."]}}